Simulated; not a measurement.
{"formula": "KMnF3", "space_group": "Pm-3m", "property": "quasiparticle band gap", "method": {"name": "G₀W₀ from r²SCAN, without phonons or spin–orbit coupling, but for the values that name the coupling", "program": "VASP 6.6.1", "known_error": "In our tests on 16 magnetic insulators of 3d metals, G₀W₀ from r²SCAN missed the measured gap, mostly an optical one, by 0.35 eV on average and by 1.1 at worst, and was usually too narrow."}, "notes": ["The d orbitals of Mn are filled as in the ground state, but neither r²SCAN nor G₀W₀ has a U.", "Whether the gap is direct is judged in the zone of the magnetic cell, which is twice as large as the crystal's primitive cell and folds its bands.", "Excitations within a partly filled d shell can absorb light far below this gap.", "VASP gives the quasiparticle levels, in the ground state's magnetic order, and our own scripts extrapolate them in k-points and basis and interpolate them between k-points.", "The remaining notes are on the crystal's structure and ground state.", "r²SCAN+U can choose the wrong magnetic order, or give one to a crystal that really has none."], "caution": "Some of these results are doubtful; see the notes after them.", "values": {"band_gap_eV": 6.39, "gap_type": "indirect, but nearly direct", "least_direct_gap_eV": 6.41, "numerical_error_eV": 0.06, "band_gap_with_spin_orbit_eV": 6.39, "band_gap_in_r²SCAN_eV": 3.33, "quasiparticle_weight_at_valence_top": 0.76, "quasiparticle_weight_at_conduction_bottom": 0.88}, "structure": {"cell": {"a": 4.197}, "sites": [["K", "1a", 0, 0, 0], ["Mn", "1b", 0.5, 0.5, 0.5], ["F", "3c", 0, 0.5, 0.5]], "relaxed_in": "r²SCAN+U (U = 1.7 eV on Mn)", "starting_structure": "a measured one from the Crystallography Open Database"}, "ground_state": {"method": "r²SCAN+U", "program": "our DFT code", "energy_above_hull_meV_per_atom": 0, "band_gap_eV": 4.07, "magnetic_order": "antiferromagnetic"}, "notes_on_the_results": {"notes": ["Other k-points, in another valley or along a flat band, lie so near an edge in energy that whether the gap is direct is too close to tell.", "By their charge within the atoms' spheres, the states at the top are 79% Mn d and 15% F p, and those at the bottom 11% F s. At the bottom, most of the charge lies between the spheres. At the k-points that were calculated, the lowest empty level with 35% or more of its charge in d orbitals lies 2.52 eV above the bottom. It has 82% in them, with most on Mn. In r²SCAN that margin is 1.01 eV. In these runs r²SCAN's own gap is 3.33 eV, and these two states lie 3.37 eV apart in it. The electrons' permittivity ε∞, in the RPA on r²SCAN's orbitals, is 2.2 on the finest mesh, and 2.1 on the one before. The quasiparticles' weights Z are 0.76 at the top and 0.88 at the bottom.", "Convergence: meshes of 4 and 32 k-points, with the screening and the empty bands cut off at 100 eV, put the two edge states 6.10 eV apart. Extrapolating the mesh changes that by 0.00 eV, and extrapolating the basis by +0.30 eV. These steps are numerical, and only their sum is G₀W₀'s gap. The basis's effect was found on a coarse mesh, with cutoffs of up to 370 eV, and carried to these states by a fit on their orbitals. The gap's numerical error is about ±0.06 eV, mostly from the basis.", "With spin–orbit coupling and the spins along c, the gap is 6.39 eV and the lowest empty d level lies 2.50 eV above the bottom. The shifts are those of like states in self-consistent r²SCAN+U, at the edges' k-points and others near them in energy. That run has a U of 4 eV, starts from the collinear filling of the d orbitals, and tries no other."]}, "run_times": {"this_property": ["Our DFT code, r²SCAN+U single point with band energies (10 atoms, 7×7×7 k-mesh, bands at 2 k-points, spin-polarised): 5 s on 4 vCPUs (AMD EPYC)."]}}